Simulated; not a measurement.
{"formula": "CsKCoCl4", "space_group": "P2_1/m", "property": "effective masses", "method": {"name": "r²SCAN+U+rVV10 without spin–orbit coupling or phonons, as the bare bands' conductivity masses, averaged over each edge's carriers at 300 K", "program": "The DFT code and BoltzTraP2 26.3.1"}, "notes": ["A carrier's mass is the harmonic mean over directions.", "The distance to the next band is the least at one k-point, among the states within 0.1 eV of the edge.", "The masses are averaged over magnetic domains.", "The moments are held in their order, which a real crystal may have lost at 300 K. Another order, even of nearly the same energy, can halve or double a heavy mass.", "Values are capped at 50 mₑ. A heavier mass is only rough, and the interpolation's noise can make it far too light.", "These masses can depend strongly on the U, and with the same U two codes differed by a quarter in one of our tests. Real carriers in such a crystal may hop as small polarons, which are left out.", "The remaining notes are on the crystal's structure and ground state.", "In our tests on five chlorides and bromides, the gap in r²SCAN with a U was up to 1.5 eV too narrow.", "r²SCAN+U+rVV10 can choose the wrong magnetic order, or give one to a crystal that really has none."], "caution": "Some of these results are doubtful; see the notes after them.", "values": {"electron_mass_mₑ": "over 50", "electron_masses_by_direction_mₑ": {"at 7° from c": "over 50", "at 7° from the normal to the bc plane": "over 50", "along b": "over 50"}, "electron_density_of_states_mass_mₑ": 17, "effective_density_of_conduction_states_at_300_K_per_cm3": 1.8e+21, "distance_to_the_next_conduction_band_of_its_spin_eV": 0.02, "hole_mass_mₑ": 12, "hole_masses_by_direction_mₑ": {"along b": 6.6, "at 5° from a": 16, "at 5° from the normal to the ab plane": 38}, "hole_density_of_states_mass_mₑ": 11, "effective_density_of_valence_states_at_300_K_per_cm3": 9.2e+20, "distance_to_the_next_valence_band_of_its_spin_eV": 0.0}, "structure": {"cell": {"a": 6.354, "b": 7.101, "c": 9.912, "beta": 113.02}, "sites": [["Cs", "2e", 0.1555, 0.25, 0.4038], ["K", "2e", 0.3064, 0.25, 0.9732], ["Co", "2e", 0.6706, 0.25, 0.7873], ["Cl", "2e", 0.8616, 0.25, 0.0359], ["Cl", "2e", 0.8973, 0.25, 0.6607], ["Cl", "4f", 0.5541, 0.4911, 0.2649]], "relaxed_in": "r²SCAN+U+rVV10 (U = 2.3 eV on Co)", "starting_structure": "a calculated one from the Alexandria database"}, "ground_state": {"method": "r²SCAN+U+rVV10", "program": "dft", "energy_above_hull_meV_per_atom": 9, "magnetic_order": "antiferromagnetic"}, "notes_on_the_results": {"notes": ["Electrons: 56 mₑ at 7° from c, 180 at 7° from the normal to the bc plane and 330 along b, with a harmonic mean of 110. Their density-of-states mass, with all bands and valleys, is 17.1 mₑ. At the edge's own wavevector, the next band of its spin lies 0.06 eV higher. Among the states within 0.1 eV of the edge, that vertical distance falls to about 0.02 eV.", "The magnetic cell is twice as large as the crystal's primitive cell. That folds the bands, so the next band can be the same one, brought from another wavevector."], "on_the_method": {"known_error": "We have no test on magnets or on bands as narrow as its electrons' and holes', whose masses depend strongly on the functional and the U, and whose real carriers often hop as small polarons."}}, "run_times": {"this_property": ["r²SCAN+U+rVV10 single point with band energies, 7 runs (28 atoms, 48 k-points, spin-polarised): from 48 s (bands at 38 k-points) to 3.8 min (bands at 160 k-points) on 16 vCPUs, summing to 16 min.", "BoltzTraP2, band interpolation and Boltzmann transport (28 atoms, 28 bands, 295 irreducible k-points): 8 s on 4 vCPUs (AMD EPYC).", "Together these used 4.2 vCPU-hours."]}}